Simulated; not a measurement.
{"formula": "GdTa3O9", "space_group": "P-1", "property": "magnetic ground state among collinear orders", "method": {"name": "r²SCAN", "program": "dft", "known_error": "On compounds whose moments are Gd's in our tests, it told rightly whether a magnet has a net moment or is an antiferromagnet in 74 of 88, and gave a net moment to 14 of the 68 antiferromagnets. Its competing phases and elements may have used any of our builds. Put on one zero, their energies agreed within 0.13 meV per atom in nine of ten, but about one magnetic run in fifty ended in another state."}, "notes": ["The moments are spins alone, and a site's is that within a sphere whose radius is about 0.4 of its atom's shortest bond.", "A label such as Gd1 counts that element's sites, in the structure's order.", "The values with spin–orbit coupling rest on a further run, with no atom moved and the spins started along c. All the others leave it out.", "In a wide-gap oxide of Ti, V, Nb, Ta, Mo or W, the gap in r²SCAN is typically 0 to 15% below the measured edge of absorption, by our tests."], "caution": "Some of these results are doubtful; see the notes after them.", "structure": {"cell": {"a": 5.456, "b": 9.475, "c": 13.514, "alpha": 89.17, "beta": 90.29, "gamma": 89.99}, "sites": [["Gd", "2i", 0.2519, 0.0828, 0.4196], ["Gd", "2i", 0.2545, 0.4196, 0.0784], ["Ta", "2i", 0.2478, 0.4197, 0.3312], ["Ta", "2i", 0.245, 0.0796, 0.1698], ["Ta", "2i", 0.2529, 0.0899, 0.6701], ["Ta", "2i", 0.2554, 0.731, 0.4993], ["Ta", "2i", 0.2564, 0.7684, -0.0001], ["Ta", "2i", 0.249, 0.4111, 0.829], ["O", "2i", 0.0224, 0.6269, 0.0701], ["O", "2i", 0.0229, 0.876, 0.4309], ["O", "2i", 0.0354, 0.2067, 0.0886], ["O", "2i", -0.0204, 0.0311, 0.2647], ["O", "2i", 0.0373, 0.2978, 0.4152], ["O", "2i", -0.0124, 0.4633, 0.2315], ["O", "2i", 0.3252, 0.9254, 0.5732], ["O", "2i", 0.1853, 0.5868, 0.4087], ["O", "2i", 0.1868, 0.9176, 0.0858], ["O", "2i", 0.1925, 0.2537, 0.7471], ["O", "2i", 0.3227, 0.5712, 0.931], ["O", "2i", 0.3024, 0.243, 0.257], ["O", "2i", 0.5288, 0.1441, 0.0928], ["O", "2i", 0.4577, 0.5167, 0.2312], ["O", "2i", 0.4517, -0.0278, 0.2661], ["O", "2i", 0.5351, 0.3661, 0.4104], ["O", "2i", 0.4584, 0.3042, 0.9269], ["O", "2i", 0.5436, 0.8056, 0.4302]], "relaxed_in": "r²SCAN", "starting_structure": "a calculated one from the Materials Project"}, "values": {"magnetic_order": "antiferromagnetic", "kind_of_order_is_decided_in_this_method": false, "net_moment_μB_per_formula_unit": 0.0, "site_moments_μB": {"Gd1": [6.87, -6.87], "Gd2": [6.87, -6.87]}, "with_spin_orbit": {"sizes_of_spin_moments_μB": {"Gd": 6.84}}, "without_it_on_the_same_k_points": {"sizes_of_spin_moments_μB": {"Gd": 6.87}}, "list_of_orders": [{"order": "the ground state's order (spins opposed in all of the Gd2–Gd2 pairs at 3.74 Å, all of the Gd1–Gd1 pairs at 3.79 Å, none of the Gd1–Gd2 pairs at 5.57 Å and none at 7.85 Å)", "energy_meV_per_magnetic_atom": -0.7}, {"order": "spins opposed in all of the Gd2–Gd2 pairs at 3.74 Å, all of the Gd1–Gd1 pairs at 3.79 Å, none of the Gd1–Gd2 pairs at 5.57 Å and all at 7.85 Å", "energy_meV_per_magnetic_atom": -0.7}, {"order": "spins opposed in all of the Gd2–Gd2 pairs at 3.74 Å, all of the Gd1–Gd1 pairs at 3.79 Å, all of the Gd1–Gd2 pairs at 5.57 Å and all at 7.85 Å", "energy_meV_per_magnetic_atom": -0.7}, {"order": "parallel spins", "energy_meV_per_magnetic_atom": 0}]}, "ground_state": {"method": "r²SCAN", "program": "dft", "energy_above_hull_meV_per_atom": 25}, "notes_on_the_results": {"notes": ["By their coarse meshes of k-points, the list's energies can be several meV off.", "The lowest orders that were compared lie within 1 meV per magnetic atom of each other, so in this method the crystal would order only below about 10 K, if at all, unless other pairs of spins couple more strongly.", "The crystal's relaxation moved far from the starting structure.", "The crystal lies 25 meV per atom above another structure of this formula, one from the Materials Project in space group P2_1/m.", "The magnetic order is undecided, since the lowest states are too close to rank with confidence. One of them has a net moment of 3.5 μB per formula unit, and the values are for another. Spins are opposed in all of the Gd2–Gd2 pairs at 3.74 Å and in all of the Gd1–Gd1 pairs at 3.79 Å. The spins form alternating (0 1 −2) layers, 2.8 Å apart. The pairs that O bridges at over 140° are Gd–O–Gd at 5.57 Å (169°), all parallel.", "This is the lowest state found from 35 collinear starts. The list's distances and energies, per Gd, are from rougher runs with fewer k-points, on the structure relaxed from parallel spins. With the full k-points, and relaxed only where that promised a gain, this state lies 0.7 meV per Gd below parallel spins. Relaxing this order promised next to no gain, so its structure is the one to which the parallel start relaxed. The list leaves out further states, from −0.7 up."]}}